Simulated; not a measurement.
{"formula": "MnMoO4", "space_group": "P2/c", "property": "the electronic and static permittivities, Born charges and optical vibrations at Γ", "method": {"name": "the dielectric response, starting from the crystal as relaxed in BLYP", "program": "our DFT code", "run_in": "BLYP", "as_run": ["Our DFT code calculated the response to a field and the vibrations at Γ by perturbation theory in BLYP, for the relaxed crystal, in its magnetic order."], "by_quantity": ["birefringence: BLYP, of the electrons alone, at long wavelengths; in size", "refractive index: BLYP, of the electrons alone, at long wavelengths"], "in_general": "Perturbation theory gives the electronic permittivity and, except in most magnets, the Born charges. Where it can't take the ground state's functional, another stands in. Harmonic vibrations give the ions' part. Against measurements, r²SCAN's electronic permittivity was typically 5% off (HSE06's 2%), at worst 31% high or 66% low, and the top frequency 3%. Across 120 crystals, r²SCAN's static permittivity was typically 4% off below 20, and 21% above. Our DFT code gives the electrons' response and force constants. A repeat uses VASP. Our own scripts take slopes where runs give only forces or Berry phases, impose symmetry and sum rules, find the modes, and apply Gonze and Lee's formulas.", "caveats": ["In our tests r²SCAN's ε∞ was 7% above measurement in GaAs, but 29% in Cu₂O, whose band edge has d states.", "This is the dense wolframite form. The usual form is in C2/m, and is calculated apart."]}, "notes": ["Our DFT code calculated the response to a field and the vibrations at Γ by perturbation theory in BLYP, for the relaxed crystal, in its magnetic order."], "caution": "Some of these results are doubtful; see the notes after them.", "values": {"electronic_permittivity": 11.81, "static_permittivity": 26.3, "refractive_index": 3.437, "birefringence": 0.821, "lowest_optical_vibration_at_Γ_in_cm⁻¹": 92, "highest_vibration_at_Γ_without_the_longitudinal_shift_in_cm⁻¹": 711, "highest_vibration_at_Γ_with_the_longitudinal_shift_in_cm⁻¹": 723}, "structure": {"cell": {"a": 4.779, "b": 5.867, "c": 5.022, "beta": 90.63}, "sites": [["Mn", "2e", 0, 0.1815, 0.25], ["Mo", "2f", 0.5, 0.6833, 0.25], ["O", "4g", 0.243, 0.1273, 0.5965], ["O", "4g", 0.2831, 0.3906, 0.0592]], "relaxed_in": "BLYP", "starting_structure": "a calculated one from the Materials Project"}, "notes_on_the_results": {"notes": ["Electronic permittivity ε∞, with the ions held: 8.87 along b, and from 12.14 to 14.43 in the plane of a and c, with a mean of 11.81. Well below the gap and above the vibrations, the mean gives a refractive index of 3.437, and the birefringence is 0.821. In BLYP, whose gaps are usually too narrow, the least direct gap is only 0.88 eV, so the index and the figures that follow from it may be too large. In our tests r²SCAN's ε∞ was 7% above measurement in GaAs, but 29% in Cu₂O, whose band edge has d states.", "Born charges in e, as means over directions: Mn +2.71 (principal values +2.35, +2.46 and +3.32), Mo +6.48 (principal values +5.40, +5.84 and +8.20), O1 −2.02 (principal values −3.83, −1.32 and −0.92), O2 −2.57 (principal values −4.29, −2.50 and −0.93).", "Static permittivity, with the ions free and the cell held: 18.4 along b, and from 27.2 to 33.4 in the plane of a and c, with a mean of 26.3. Of the 14.5 that the ions add to the mean, 4.31 comes from the vibration at 232 cm⁻¹ (kinetic energy 78% O and 21% Mo), 1.97 from that at 492 cm⁻¹ (82% O and 18% Mo) and 1.60 from that at 198 cm⁻¹ (69% Mn, 20% O and 11% Mo). The lowest vibration that adds 0.1 or more is at 163 cm⁻¹ (54% O and 37% Mn), and adds 1.33. The polar vibrations' mean frequency, weighted by what each adds and taken over inverse squares, is 237 cm⁻¹.", "Optical vibrations at Γ, without the longitudinal shift, run from 92 to 711 cm⁻¹, and number 33. The lowest one's kinetic energy is 62% Mo, 24% Mn and 14% O, and the highest one's 90% O. With the field that a long polar wave brings, the highest frequency in any direction is 723 cm⁻¹, and that vibration's kinetic energy is 79% O and 21% Mo."], "on_the_method": {"caveats": ["In BLYP, whose gaps are usually too narrow, the least direct gap is only 0.88 eV, so the index and the figures that follow from it may be too large."]}}, "run_times": {"this_calculation": ["Our DFT code, BLYP DFPT Γ-point phonons, permittivity and Born charges with their ground state (24 atoms, 80 k-points, 320-point k-mesh for the field's response in a reduced basis, spin-polarised): 21 min on 16 vCPUs (AMD EPYC)."]}}